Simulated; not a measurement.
{"formula": "Ti8GeBi2", "space_group": "C2/m", "property": "relaxed structure and formation energy", "method": {"name": "r²SCAN", "program": "dft", "known_error": "On alloys and other crystals with few anions or none in our tests, it missed measured formation enthalpies by 0.05 eV per atom and volumes by 1.5% on average. Its competing phases and elements may have used any of our builds. Put on one zero, their energies agreed within 0.13 meV per atom in nine of ten, but about one magnetic run in fifty ended in another state."}, "notes": ["A learned potential took the relaxation's first steps, and DFT finished it. No distortion of lower symmetry was looked for, except any that an order of spins or orbitals brings, so the crystal may be unstable against one.", "The values with spin–orbit coupling rest on a further run, with no atom moved and the spins started along c. All the others leave it out. In our tests on four compounds of Pb, formation energies lay 0.12 eV per atom below measured enthalpies on average without the coupling, and 0.03 below with it.", "The hull is built from a list of measured and predicted phases of these elements, in the same method. Most of those were relaxed by a learned potential and then loosely by DFT, which in a few left the potential's cell as it was.", "In our tests the cohesive energies of 22 transition metals missed by 0.4 eV per atom on average, and a compound carries its elements' errors in proportion.", "Without spin–orbit coupling, which lowers free atoms of Tl, Pb, Bi and Po, the cohesive energy is too high.", "The states at the Fermi level are averaged over about 0.1 eV.", "A label such as Ti1 counts that element's sites, in the structure's order.", "The formation energy is relative to ω-Ti (lower in r²SCAN than its usual form), diamond Ge and rhombohedral Bi.", "Our list of phases has no other structure of this formula, so none was compared.", "r²SCAN can give a metal moments that are too large, or that the real one lacks, and can choose the wrong order."], "caution": "Some of these results are doubtful; see the notes after them.", "structure": {"cell": {"a": 15.948, "b": 4.774, "c": 5.251, "beta": 94.75}, "sites": [["Ti", "4i", 0.0852, 0, 0.5389], ["Ti", "4i", 0.1659, 0, 0.1079], ["Ti", "4i", 0.2655, 0, 0.6645], ["Ti", "4i", 0.4583, 0, 0.7462], ["Ge", "2a", 0, 0, 0], ["Bi", "4i", 0.3496, 0, 0.2084]], "relaxed_in": "r²SCAN", "before_relaxation": {"source": "a calculated one from the Alexandria database", "space_group": "C2/m", "cell": {"a": 15.875, "b": 4.792, "c": 5.25, "beta": 94.3}, "sites": [["Ti", "4i", 0.085, 0, 0.5382], ["Ti", "4i", 0.1661, 0, 0.107], ["Ti", "4i", 0.266, 0, 0.6629], ["Ti", "4i", 0.4567, 0, 0.7422], ["Ge", "2a", 0, 0, 0], ["Bi", "4i", 0.35, 0, 0.2062]]}}, "values": {"formation_energy_eV_per_atom": -0.241, "energy_above_hull_meV_per_atom": 80, "cohesive_energy_eV_per_atom": 4.42, "band_gap_eV": 0.0, "states_at_fermi_level_per_eV_per_atom": 0.65, "unenhanced_sommerfeld_coefficient_mJ_per_K2_per_mol_of_atoms": 1.54, "density_g_per_cm3": 7.28, "volume_Å3_per_atom": 18.11, "magnetic_order": "ferrimagnetic", "kind_of_order_is_decided_in_this_method": true, "net_moment_μB_per_formula_unit": 0.99, "formation_energy_with_spin_orbit_eV_per_atom": -0.217, "band_gap_with_spin_orbit_eV": 0.0, "states_at_fermi_level_with_spin_orbit_per_eV_per_atom": 0.66, "dimensions_of_bonding": 3, "is_polar": false, "nearest_neighbours_Å": {"Ti–Ge": 2.66, "Ti–Ti": 2.69, "Ti–Bi": 2.84}, "neighbours": {"Ti1": "8 Ti at 2.69 to 3.37 Å, 2 Ge at 2.87 and 3.04 Å and 2 Bi at 2.88 Å", "Ti2": "1 Ge at 2.66 Å, 8 Ti at 2.69 to 3.23 Å and 3 Bi (2 at 2.91 and 1 at 2.93 Å) [distorted anticuboctahedron]", "Ti3": "4 Bi (1 at 2.84, 1 at 3.05 and 2 at 3.12 Å) and 8 Ti at 2.85 to 3.21 Å", "Ti4": "2 Ge at 2.79 Å, 9 Ti at 2.87 to 3.37 Å and 3 Bi (1 at 3.05, 1 at 3.10 and 1 at 3.19 Å)", "Ge": "10 Ti at 2.66 to 3.04 Å", "Bi": "12 Ti at 2.84 to 3.19 Å"}, "shortest_distances_of_other_pairs_Å": {"Ge–Bi": 3.62}, "lowest_mixture_of_other_formulas": [{"formula": "Ti3Bi", "space_group": "C2/m", "share_of_atoms": 0.727, "formation_energy_eV_per_atom": -0.189, "structure_is_from": "our own calculations"}, {"formula": "Ti2Ge", "space_group": "P-62m", "share_of_atoms": 0.273, "formation_energy_eV_per_atom": -0.67, "structure_is_from": "Alexandria"}], "energy_above_that_mixture_meV_per_atom": 80}, "notes_on_the_results": {"notes": ["In its magnetic order, a distortion shifts atoms by up to 0.01 Å, which is averaged out in the structure that is given."]}, "run_times": {"relaxation_and_ground_state": ["The learned potential PET-MAD, first guess at the structure, which DFT may not use (11 atoms): 14 s on 4 vCPUs (AMD EPYC).", "r²SCAN single point, 2 runs (11 atoms): 16 s (196 k-points, light settings) and 33 s (60 k-points, spin-polarised) on 4 vCPUs (Intel Xeon).", "r²SCAN single point, 54 runs (spin-polarised): from 8 s (22 atoms, 98 k-points, light settings) to 1.7 min (11 atoms, 480 k-points) on 16 vCPUs, summing to 30 min.", "r²SCAN relaxation, 3 runs (11 atoms, 192 k-points, spin-polarised): from 54 s (7 steps) to 3.0 min (6 steps) on 16 vCPUs (Intel Xeon), summing to 5.5 min.", "r²SCAN single point, 11 runs (11 atoms, 196 k-points, spin-polarised, light settings): 24 s to 6.4 min each on 16 vCPUs, summing to 37 min.", "r²SCAN single point with band energies (11 atoms, 480 k-points, bands at 311 k-points, spin-polarised): 1.8 min on 16 vCPUs (Intel Xeon).", "r²SCAN single point with density of states (11 atoms, 100 k-points, 800-point k-mesh for the density of states, spin-polarised): 54 s on 16 vCPUs (Intel Xeon).", "r²SCAN+SOC single point with density of states (11 atoms, 100 k-points, 800-point k-mesh for the density of states): 2.5 min on 16 vCPUs (Intel Xeon).", "Together these used 21 vCPU-hours."]}}